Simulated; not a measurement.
{"formula": "La2Te", "space_group": "I4/mmm", "property": "surface energy and work function", "of": {"face": "(1 0 1)", "terminations": ["Te, with La at 0.61 Å beneath it as cut", "La, with La at 0.80 Å and La at 1.59 Å beneath it as cut"]}, "method": {"name": "r²SCAN+rVV10 on a slab", "program": "dft", "known_error": "In our r²SCAN tests, work functions were 0.2 eV too low on average and up to 0.7 (37 faces of 16 crystals), and five elements' mean surface energies within 21% of measurement; compounds' are untested."}, "notes": ["The surface stress is rough: in our test on one face of a metal, it went from 0.8 to 1.9 N/m with the mesh and the thickness.", "The cut breaks 16.3 La–Te (3.32 to 3.40 Å) and 14.0 La–La (3.24 to 4.14 Å) bonds per nm², for the two new faces together.", "The slab's two sides differ, so its energy and stress are their means, and any pair of numbers is in the order of the terminations.", "The slab is bare and stoichiometric. A learned potential (PET-OMat) chose its cut and starting positions, from which r²SCAN+rVV10 relaxed it, with its middle held. A reconstruction may have been missed, and no other thickness was tried.", "The values leave out spin–orbit coupling."], "structure": {"cell": {"a": 4.581, "c": 18.156}, "sites": [["La", "4c", 0, 0.5, 0], ["La", "4e", 0, 0, 0.1791], ["Te", "4e", 0, 0, 0.3617]], "relaxed_in": "r²SCAN+rVV10", "starting_structure": "a calculated one from the Alexandria database", "slab": {"atoms": 18, "thickness_A": 13.3, "surface_cell": {"a": 4.58, "b": 9.64, "gamma": 103.7}}}, "values": {"mean_surface_energy_J_per_m2": 0.93, "work_function_eV": [2.96, 2.96], "mean_tensile_surface_stress_averaged_over_directions_N_per_m": 1.1, "outer_atoms_move_out_from_slab_middle_A": [{"Te": -0.16}, {"La": -0.21}]}, "ground_state": {"method": "r²SCAN+rVV10", "program": "dft", "energy_above_hull_meV_per_atom": 0, "magnetic_order": "none"}, "notes_on_the_results": {"notes": ["Another cut of this face gives 0.97 J/m², as the mean of its two sides.", "Another cut of this face gives 1.0 J/m²."]}, "run_times": {"this_property": ["The learned potential PET-OMat, first guess at the structure, which DFT may not use (6 atoms): 8 s on 4 vCPUs (Intel Xeon).", "The learned potential PET-OMat, screening and relaxations of candidate slabs, 3 runs (at most 96 atoms): from 28 s (1 face) to 1.9 min (12 faces) on 16 vCPUs (AMD EPYC), summing to 3.0 min.", "r²SCAN+rVV10 relaxation in a fixed cell, 2 runs (cell with vacuum): 43 s (12 atoms, 64 k-points, 5 steps) and 4.2 min (18 atoms, 32 k-points, 6 steps) on 4 vCPUs (AMD EPYC).", "r²SCAN+rVV10 relaxation in a fixed cell, 4 runs (cell with vacuum): from 2.5 min (18 atoms, 32 k-points, 5 steps) to 3.6 min (36 atoms, 16 k-points, 6 steps) on 16 vCPUs (Intel Xeon), summing to 12 min.", "r²SCAN+rVV10 single point, 5 runs: from 52 s (12 atoms, 144 k-points, cell with vacuum) to 6.4 min (18 atoms, 72 k-points, cell with vacuum) on 4 vCPUs, summing to 15 min.", "r²SCAN+rVV10 single point, 6 runs: from 38 s (12 atoms, 648 k-points) to 2.6 min (36 atoms, 36 k-points, cell with vacuum) on 16 vCPUs (Intel Xeon), summing to 7.7 min.", "Together these used 7.5 vCPU-hours.", "These runs were for 6 cuts of its faces together."]}}